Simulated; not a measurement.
{"formula": "Nb5Si3B", "space_group": "P6_3/mcm", "property": "orbital make-up of the electronic states", "method": {"name": "r²SCAN, with Löwdin's projections of the states", "program": "our DFT code", "known_error": "In our tests on 61 crystals, our DFT code and VASP agreed within 0.05 eV on a centre and 1 point on a share nine times in ten, but another choice of orbitals often changes a share by 10 to 60% of itself, and typically moves a centre by 0.1 eV, or by 0.3 for an early metal's d and 0.7 for a metal's p."}, "notes": ["Our DFT code projects the states on free atoms' orbitals, made orthogonal by Löwdin's method, and our own script averages over energy, so counts and shares are approximate.", "A shell's centre is the mean energy of the middle 80% of its filled states, over all its element's atoms, and its marks are the means around their 10% and 90% points. Its count includes its share of the bonds, so a formally empty shell has one too.", "Energies are from the Fermi level, and states are counted down to −17 eV. A shell may have gaps between its marks, so its centre is a mean and needn't be a level. Weight in a distant band can pull a mark far out, and the centre too.", "Densities of states are of both spins, and are converged to about 5%, except beside narrow peaks and in dips. Those at the Fermi level are averaged over about 0.1 eV, so beside a steep edge they take in its tail.", "The rest of the states lies in shells that aren't named, such as most elements' outer s, or in no orbital, as between the atoms. Most metals' empty p shells aren't projected on, so their neighbours' counts and shares take in part of that weight."], "structure": {"cell": {"a": 7.639, "c": 5.262}, "sites": [["Nb", "4d", "1/3", "2/3", 0], ["Nb", "6g", 0.2473, 0, 0.25], ["Si", "6g", 0.5978, 0, 0.25], ["B", "2b", 0, 0, 0]], "relaxed_in": "r²SCAN", "starting_structure": "a calculated one from the Materials Project"}, "values": {"filled_shells": {"Nb 4d": {"electrons_per_atom": 4.3, "centre_eV": -2.98, "lower_mark_eV": -6.7, "upper_mark_eV": -0.8}, "Si 3p": {"electrons_per_atom": 2.8, "centre_eV": -3.75, "lower_mark_eV": -6.1, "upper_mark_eV": -1.9}, "B 2p": {"electrons_per_atom": 2.3, "centre_eV": -3.57, "lower_mark_eV": -6.4, "upper_mark_eV": -1.5}}, "states_at_the_fermi_level_per_eV_per_atom": 0.46, "mean_states_per_eV_per_atom_in_ranges_from_the_fermi_level": {"−1.5 to 0 eV": 0.36, "−0.3 to 0 eV": 0.44, "0 to 0.3 eV": 0.38, "0 to 1.5 eV": 0.59}, "shares_at_the_fermi_level_percent": {"Nb 4d": 84, "Si 3p": 7, "B 2p": 3, "the rest": 6}, "states_at_the_fermi_level_per_eV_per_atom_of_its_element": {"Nb 4d": 0.7, "Si 3p": 0.098, "B 2p": 0.13}}, "ground_state": {"method": "r²SCAN", "program": "our DFT code", "energy_above_hull_meV_per_atom": 0, "magnetic_order": "none"}, "notes_on_the_results": {"notes": ["Within 1.5 eV of the Fermi level the density of states, per eV and atom and averaged over about 0.1 eV, is highest (0.85) at +0.85 eV. Within 1.5 eV of the Fermi level it is lowest (0.25) at −1.05 eV."]}, "run_times": {"this_property": ["Our DFT code, r²SCAN single point with density of states (18 atoms, 252 k-points, 1,300-point k-mesh for the density of states): 24 s on 16 vCPUs (AMD EPYC)."]}}